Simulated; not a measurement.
{"material": "amorphous As₂₈Ga₁₂Ge₁₁Se₄₉", "family": "selector and phase-change alloys", "design": {"base": "Se", "second": "Ge", "second_percent": 11, "third": "As", "third_percent": 28, "fourth": "Ga", "fourth_percent": 12}, "nominal_atomic_percent": {"As": 28.0, "Ga": 12.0, "Ge": 11.0, "Se": 49.0}, "method": "One cell of this glass, which learned potentials quenched from the melt and DFT then relaxed. One cell's values scatter about the glass's. The melts were cooled under a load, which was chosen to bring six trial glasses near their measured densities. So fast a quench leaves more disorder than a real glass has, and the composition may really crystallise or unmix. The cells were relaxed in r²SCAN+rVV10 at one k-point, without spin, first by VASP and then more tightly by our DFT code, which moved this cell's atoms by up to 0.05 Å. The density, the neighbours, the spectrum and HSE06's levels are our DFT code's, of the cells as it left them. The moduli, the formation energy and any dielectric constant are VASP's, of the cells as VASP had left them. A cell counts as relaxed if no force is over 0.15 eV/Å. A learned potential proposes how the ions follow a strain or a field, and directions in which it slides are pinned. That can leave one cell's modulus a fifth too high. The moduli are Voigt's averages, an upper bound. Neighbours are counted within 0.4 Å of the sum of their covalent radii but not across four-membered rings, and their means are over the atoms. The mean bond length averages each kind of bond's median. The formation energy is from the elements' crystals and molecules, whose runs had their own cutoff and k-meshes, with no correction. The electrons' responses are plain r²SCAN's. The spectrum is our DFT code's, of independent electrons on a 2×2×2 mesh, with the empty bands raised by HSE06's shift. Tauc's line is fitted where α is 100,000 to 400,000 per cm. The index is at 1550 nm, from that spectrum alone. The index leaves out the defects' absorption, below the Tauc gap or under 0.25 eV in r²SCAN. From that cut up to the foot of the range of Tauc's fit, or to 0.2 eV above the cut if that is higher, ε₂ is capped by a curve of Tauc's form, (1 − cut/E)², which is scaled to meet the spectrum there, so that ε₂ falls to zero with no step. That shape is a choice. The cut, and the share of ε₂ that the cap keeps, are the whole glass's. A nearly gapless cell's index can be a fifth from the others'. In plain r²SCAN this cell's gap is 0.28 eV at Γ, but 0.09 eV on the spectrum's mesh, so a gap at Γ overstates its band gap.", "check_against_measurements": {"summary": "Against measurements on chalcogenide films and glasses, this method's mean error, and its root-mean-square error in a change, were: density 3% low and 4% (32 cases, and 1 with no value); Young's modulus 14% low and 20% (32 cases); index 7% high and 11% (18 cases); dielectric constant κ 4% high and 24% (8 cases, and 2 with no value); Tauc gap 22% low and 29% (27 cases). Over amorphous materials of all sorts, they were 1% high and 2% for 50 bond lengths, and 1% high and 13% for 53 coordination numbers. Between like materials the Tauc gap did no better than predicting no change. There were too few cases to judge dielectric constant κ. No formation energy or thermal conductivity was compared. The check didn't have the cap on the spectrum, or our DFT code's relaxation, spectra and levels, so the errors with those are untested.", "properties": {"density": {"bar": "met", "least_change_taken_as_resolved": "10%"}, "Young's modulus": {"bar": "missed, with an error in a change of 20%, against a bar of 13% and 44% for predicting no change", "least_change_taken_as_resolved": "22%"}, "refractive index": {"bar": "missed, with an error in a change of 11%, against a bar of 3.5% and 22% for predicting no change", "least_change_taken_as_resolved": "13%"}, "mean bond length": {"bar": "missed, with an error in a change of 2.7% among films, against a bar of 2% and 22% for predicting no change", "least_change_taken_as_resolved": "4%"}, "mean coordination number": {"bar": "missed, with an error in a change of 13% (15% among films), against a bar of 10% and 69% for predicting no change", "least_change_taken_as_resolved": "17%"}}, "failed": {"Tauc gap, between like materials": "an error in a change of 29%, against a bar of 9% and 24% for predicting no change"}}, "atoms_in_the_cell": {"As": 28, "Ga": 12, "Ge": 11, "Se": 49}, "density_g_per_cm3": 4.625, "youngs_modulus_gpa": null, "mean_coordination": 2.86, "mean_bond_length_angstrom": 2.426, "formation_energy_ev_per_atom": -0.211, "refractive_index": 2.882, "tauc_gap_ev": 1.417, "bulk_modulus_gpa": null, "shear_modulus_gpa": null, "hse06_gap_between_levels_at_gamma_ev": 0.422, "failures": ["It gave no response to a field. As VASP had left it, its gap in r²SCAN is under 0.25 eV, which is too narrow for a finite field."], "structure_from_the_learned_potential": {"cubic_cell_side_angstrom": 13.92, "positions_angstrom": {"As": [[7.444, 3.689, 11.784], [8.419, 3.831, 9.48], [3.22, 6.678, 9.156], [5.716, 11.291, 11.551], [11.649, 6.761, 2.204], [12.198, 2.208, 3.792], [7.43, 12.54, 6.276], [12.955, 9.868, 13.867], [4.38, 9.16, 11.785], [7.176, 1.235, 11.706], [9.818, 12.79, 5.588], [13.035, 5.909, 0.338], [6.591, 4.765, 8.116], [5.471, 9.753, 2.176], [2.912, 4.746, 6.127], [12.866, 5.711, 4.055], [3.961, 6.873, 6.813], [10.668, 12.062, 11.948], [9.433, 7.189, 5.689], [0.815, 9.212, 10.179], [6.029, 10.827, 9.104], [0.509, 7.071, 8.839], [9.704, 10.368, 10.247], [13.821, 3.63, 0.766], [3.188, 9.159, 9.513], [0.17, 3.772, 3.199], [13.039, 11.485, 11.992], [13.768, 7.76, 3.018]], "Ga": [[8.7, 1.676, 2.793], [4.294, 12.116, 5.944], [9.765, 5.086, 12.144], [5.192, 4.709, 11.575], [3.328, 11.921, 13.839], [5.466, 2.504, 1.367], [5.092, 6.392, 0.914], [13.58, 13.585, 13.173], [12.258, 9.08, 6.599], [5.592, 1.651, 4.948], [6.9, 4.828, 3.809], [9.932, 8.499, 12.991]], "Ge": [[1.106, 11.354, 4.607], [11.611, 2.604, 0.394], [13.628, 7.429, 12.143], [0.28, 11.16, 1.706], [11.801, 1.788, 6.858], [4.469, 4.842, 4.202], [7.033, 10.215, 5.407], [4.702, 1.179, 12.0], [0.035, 10.955, 8.527], [5.42, 2.636, 8.64], [13.213, 0.581, 9.956]], "Se": [[8.06, 9.387, 11.681], [3.988, 2.55, 3.328], [2.31, 13.224, 5.258], [3.697, 12.907, 11.536], [5.729, 6.331, 9.759], [7.688, 10.17, 3.124], [3.804, 2.893, 10.406], [8.214, 11.974, 9.117], [6.303, 8.404, 0.384], [1.88, 6.874, 5.705], [0.892, 13.143, 8.744], [2.141, 10.146, 2.838], [10.857, 8.899, 4.675], [6.697, 4.58, 1.3], [3.597, 1.966, 13.878], [13.379, 0.809, 5.47], [9.523, 5.886, 9.911], [1.156, 6.756, 1.271], [11.708, 11.022, 7.91], [10.092, 3.505, 1.989], [5.971, 13.243, 4.418], [0.852, 9.811, 6.449], [5.373, 11.949, 1.106], [3.679, 5.773, 12.993], [11.492, 8.176, 11.188], [11.157, 3.195, 12.066], [4.678, 9.838, 5.449], [0.543, 1.376, 11.782], [1.435, 13.16, 0.93], [12.349, 6.982, 7.707], [11.696, 0.262, 0.624], [7.889, 8.58, 6.924], [7.741, 2.757, 4.849], [9.297, 6.439, 0.046], [8.351, 6.695, 3.623], [2.565, 9.741, 13.234], [9.928, 13.62, 3.384], [4.141, 1.85, 6.855], [12.955, 11.881, 3.597], [6.893, 0.9, 9.341], [0.065, 5.545, 10.587], [10.963, 13.823, 10.346], [7.148, 0.883, 1.186], [3.834, 6.725, 2.926], [11.178, 3.605, 5.492], [4.522, 12.498, 8.301], [9.763, 0.643, 7.217], [10.711, 10.096, 0.733], [12.792, 2.626, 8.818]]}}, "structure_relaxed_by_dft": {"cubic_cell_side_angstrom": 13.976, "positions_angstrom": {"As": [[7.47, 3.694, 11.839], [8.451, 3.873, 9.546], [3.262, 6.654, 9.201], [5.716, 11.382, 11.518], [11.624, 6.833, 2.174], [12.367, 2.276, 3.788], [7.558, 12.527, 6.294], [12.969, 9.953, 13.934], [4.391, 9.213, 11.725], [7.181, 1.219, 11.831], [9.963, 12.776, 5.574], [13.059, 5.984, 0.304], [6.587, 4.722, 8.137], [5.48, 9.82, 2.167], [2.939, 4.702, 6.137], [12.824, 5.78, 4.005], [3.956, 6.838, 6.83], [10.722, 12.254, 12.15], [9.497, 7.166, 5.682], [0.859, 9.313, 10.22], [6.069, 10.802, 9.099], [0.44, 7.141, 8.879], [9.76, 10.457, 10.539], [13.874, 3.718, 0.73], [3.219, 9.164, 9.445], [0.214, 3.927, 3.17], [13.056, 11.583, 12.067], [13.736, 7.876, 3.067]], "Ga": [[8.784, 1.69, 2.803], [4.382, 12.101, 5.89], [9.712, 5.142, 12.28], [5.215, 4.702, 11.628], [3.352, 11.965, 13.833], [5.504, 2.464, 1.395], [5.09, 6.372, 0.95], [13.678, 13.683, 13.237], [12.241, 9.096, 6.656], [5.653, 1.593, 4.984], [6.948, 4.807, 3.828], [9.92, 8.561, 13.146]], "Ge": [[1.091, 11.395, 4.602], [11.661, 2.687, 0.411], [13.64, 7.497, 12.176], [0.29, 11.215, 1.697], [11.95, 1.776, 6.863], [4.52, 4.818, 4.232], [7.108, 10.21, 5.386], [4.717, 1.175, 12.07], [0.014, 10.99, 8.557], [5.457, 2.583, 8.701], [13.249, 0.586, 9.986]], "Se": [[8.044, 9.449, 11.817], [4.047, 2.498, 3.374], [2.367, 13.21, 5.289], [3.708, 12.987, 11.519], [5.721, 6.312, 9.762], [7.714, 10.223, 3.084], [3.844, 2.894, 10.461], [8.364, 11.812, 8.987], [6.245, 8.425, 0.367], [1.827, 6.812, 5.754], [0.78, 13.232, 8.622], [2.12, 10.145, 2.85], [10.909, 8.902, 4.677], [6.714, 4.569, 1.318], [3.627, 1.886, 0.004], [13.651, 0.978, 5.5], [9.416, 5.996, 10.076], [1.059, 6.981, 1.226], [11.676, 10.954, 8.126], [10.169, 3.546, 2.043], [6.103, 13.258, 4.433], [0.735, 9.852, 6.445], [5.365, 12.013, 1.105], [3.697, 5.753, 13.058], [11.381, 8.344, 11.236], [11.252, 3.368, 12.154], [4.76, 9.812, 5.446], [0.55, 1.387, 11.795], [1.475, 13.198, 0.912], [12.298, 7.021, 7.792], [11.768, 0.331, 0.603], [7.955, 8.55, 6.9], [7.789, 2.737, 4.866], [9.281, 6.51, 0.139], [8.389, 6.68, 3.622], [2.605, 9.79, 13.216], [10.012, 13.69, 3.4], [4.193, 1.795, 6.89], [13.02, 11.965, 3.574], [6.96, 0.895, 9.449], [13.871, 5.619, 10.64], [10.994, 13.901, 10.434], [7.247, 0.903, 1.164], [3.784, 6.646, 2.934], [11.239, 3.591, 5.523], [4.653, 12.52, 8.255], [9.963, 0.523, 7.272], [10.727, 10.245, 0.747], [12.819, 2.639, 8.867]]}}, "structure_as_vasp_had_left_it": {"cubic_cell_side_angstrom": 13.978, "positions_angstrom": {"As": [[7.471, 3.701, 11.835], [8.456, 3.872, 9.54], [3.278, 6.666, 9.186], [5.721, 11.393, 11.532], [11.61, 6.809, 2.166], [12.361, 2.269, 3.788], [7.545, 12.564, 6.313], [12.962, 9.944, 13.928], [4.402, 9.215, 11.734], [7.175, 1.223, 11.832], [9.956, 12.794, 5.593], [13.063, 5.954, 0.304], [6.593, 4.729, 8.127], [5.486, 9.838, 2.184], [2.944, 4.694, 6.142], [12.823, 5.764, 3.998], [3.959, 6.847, 6.807], [10.71, 12.224, 12.126], [9.495, 7.17, 5.685], [0.868, 9.302, 10.235], [6.072, 10.82, 9.106], [0.453, 7.132, 8.879], [9.759, 10.433, 10.507], [13.88, 3.69, 0.727], [3.23, 9.174, 9.446], [0.219, 3.908, 3.169], [13.056, 11.578, 12.062], [13.718, 7.879, 3.067]], "Ga": [[8.779, 1.689, 2.801], [4.386, 12.113, 5.885], [9.711, 5.139, 12.279], [5.215, 4.718, 11.62], [3.343, 11.969, 13.84], [5.5, 2.467, 1.39], [5.09, 6.389, 0.947], [13.654, 13.674, 13.248], [12.255, 9.083, 6.659], [5.645, 1.599, 4.979], [6.944, 4.814, 3.821], [9.921, 8.557, 13.136]], "Ge": [[1.09, 11.381, 4.605], [11.657, 2.677, 0.412], [13.649, 7.461, 12.187], [0.275, 11.206, 1.696], [11.979, 1.792, 6.874], [4.517, 4.819, 4.228], [7.121, 10.24, 5.397], [4.708, 1.184, 12.071], [0.024, 10.978, 8.569], [5.449, 2.595, 8.699], [13.259, 0.575, 9.995]], "Se": [[8.04, 9.441, 11.805], [4.035, 2.501, 3.368], [2.364, 13.21, 5.269], [3.703, 12.992, 11.524], [5.738, 6.33, 9.751], [7.725, 10.254, 3.091], [3.833, 2.911, 10.46], [8.361, 11.84, 8.999], [6.257, 8.443, 0.38], [1.813, 6.799, 5.755], [0.794, 13.221, 8.634], [2.11, 10.129, 2.845], [10.927, 8.887, 4.672], [6.711, 4.576, 1.311], [3.614, 1.889, 0.005], [13.668, 0.986, 5.5], [9.433, 5.995, 10.069], [1.051, 6.972, 1.24], [11.687, 10.947, 8.122], [10.17, 3.549, 2.047], [6.104, 13.27, 4.422], [0.748, 9.839, 6.452], [5.355, 12.029, 1.115], [3.696, 5.776, 13.052], [11.412, 8.332, 11.248], [11.255, 3.363, 12.155], [4.774, 9.818, 5.453], [0.545, 1.38, 11.813], [1.459, 13.197, 0.924], [12.305, 7.006, 7.8], [11.744, 0.321, 0.615], [7.986, 8.584, 6.912], [7.787, 2.745, 4.864], [9.271, 6.51, 0.139], [8.368, 6.708, 3.627], [2.609, 9.785, 13.222], [10.016, 13.699, 3.414], [4.182, 1.8, 6.887], [13.01, 11.94, 3.586], [6.951, 0.904, 9.447], [13.91, 5.594, 10.64], [10.996, 13.895, 10.433], [7.249, 0.906, 1.15], [3.775, 6.655, 2.935], [11.254, 3.61, 5.529], [4.646, 12.53, 8.258], [9.978, 0.556, 7.282], [10.718, 10.248, 0.741], [12.852, 2.642, 8.882]]}}, "notes_on_the_results": {"why_null": "Values of youngs_modulus_gpa, bulk_modulus_gpa and shear_modulus_gpa that aren't known to be sound are left out."}, "run_times": ["melt and quench on a learned NEP in LAMMPS, and an anneal on PET-MAD-S 1.6, 6 runs (100 atoms): 850 to 1,351 s each on 4 vCPUs (AMD EPYC, Intel Xeon).", "r²SCAN+rVV10 relaxation in our DFT code, 6 runs (100 atoms): 60 to 116 s each on 8 vCPUs (AMD EPYC).", "r²SCAN optical spectrum and HSE06 levels in our DFT code, 6 runs (100 atoms): 111 to 151 s each on 16 vCPUs (AMD EPYC)."]}